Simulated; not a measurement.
{"formula": "SrMn2As2", "space_group": "I4/mmm", "property": "orbital make-up of the electronic states", "method": {"name": "r²SCAN, with Löwdin's projections of the states", "program": "our DFT code", "known_error": "In our tests on 61 crystals, our DFT code and VASP agreed within 0.05 eV on a centre and 1 point on a share nine times in ten, but another choice of orbitals often changes a share by 10 to 60% of itself, and typically moves a centre by 0.1 eV, or by 0.3 for an early metal's d and 0.7 for a metal's p."}, "notes": ["Our DFT code projects the states on free atoms' orbitals, made orthogonal by Löwdin's method, and our own script averages over energy, so counts and shares are approximate.", "A shell's centre is the mean energy of the middle 80% of its filled states, over all its element's atoms, and its marks are the means around their 10% and 90% points. Its count includes its share of the bonds, so a formally empty shell has one too.", "Energies are from the valence-band top, and states are counted down to −12 eV, or −17 for As 4s and As 4p. A shell may have gaps between its marks, so its centre is a mean and needn't be a level. Weight in a distant band can pull a mark far out, and the centre too.", "The shares of the highest filled and the lowest empty state are means over any states that are degenerate with them. Those within 0.3 eV can differ, since a flatter band nearby can outweigh that state.", "The rest of the states lies in shells that aren't named, such as most elements' outer s, or in no orbital, as between the atoms. Most metals' empty p shells aren't projected on, so their neighbours' counts and shares take in part of that weight.", "The empty d shell of Sr is projected on for the shares, and not for the counts.", "The d shell of Sr is wide enough to take in part of the neighbours' states, so its weight in the filled states can be too high.", "The remaining notes are on the crystal's structure and ground state.", "r²SCAN can choose the wrong magnetic order, or give one to a crystal that really has none."], "caution": "The crystal's structure or ground state is in some doubt; see the notes after the results.", "values": {"filled_shells": {"Mn 3d": {"electrons_per_atom": 5.6, "centre_eV": -3.18, "lower_mark_eV": -4.5, "upper_mark_eV": -1.2}, "As 4s": {"electrons_per_atom": 1.7, "centre_eV": -11.1, "lower_mark_eV": -11.7, "upper_mark_eV": -7.5}, "As 4p": {"electrons_per_atom": 4.5, "centre_eV": -2.97, "lower_mark_eV": -4.9, "upper_mark_eV": -0.9}}, "shares_within_0.3_eV_of_the_valence_band_top_percent": {"As 4p": 47, "Mn 3d": 46, "Sr 4d": 5, "the rest": 2}, "shares_within_0.3_eV_of_the_conduction_band_bottom_percent": {"Mn 3d": 62, "Sr 4d": 18, "As 4p": 3, "the rest": 16}, "shares_of_the_highest_filled_state_percent": {"Mn 3d": 55, "As 4p": 41, "Sr 4d": 3, "the rest": 2}, "shares_of_the_lowest_empty_state_percent": {"Mn 3d": 59, "Sr 4d": 21, "As 4s": 1, "As 4p": 1, "the rest": 19}}, "structure": {"cell": {"a": 4.085, "c": 13.083}, "sites": [["Sr", "2a", 0, 0, 0], ["Mn", "4d", 0, 0.5, 0.25], ["As", "4e", 0, 0, 0.3651]], "relaxed_in": "r²SCAN", "starting_structure": "a calculated one from the Open Quantum Materials Database"}, "ground_state": {"method": "r²SCAN", "program": "our DFT code", "energy_above_hull_meV_per_atom": 0, "magnetic_order": "antiferromagnetic"}, "notes_on_the_results": {"notes": ["The remaining notes are on the crystal's structure and ground state.", "Without a U, the gap in r²SCAN of a compound with moments on an open d shell can be several times too narrow."]}, "run_times": {"this_property": ["Our DFT code, r²SCAN single point with density of states, 2 runs (5 atoms, 8×8×8 k-mesh, 14×14×14 k-mesh for the density of states, spin-polarised): 18 to 25 s each on 16 vCPUs (AMD EPYC).", "Of these, the runs added for the analysis of the shells (methods run: r²SCAN) used 4.8 vCPU-minutes.", "Of these, the runs added for the analysis of the band edges (methods run: r²SCAN) used 6.7 vCPU-minutes.", "A calculation may also rest on runs that weren't added for it."]}}